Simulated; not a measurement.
{"formula": "AgS4", "space_group": "C2/m", "property": "Bader charges", "method": {"name": "r²SCAN+rVV10, with Bader's analysis of the density", "program": "our DFT code", "known_error": "In our tests on over 100 crystals, our DFT code's and VASP's mean charges of an element differed by 0.01 e in the median, and by about 0.3 e at most, in perchlorates, where our DFT code's match a calculation with all the electrons."}, "notes": ["Sites are numbered by element in the order of the structure's list, and are given only where an element's atoms differ by 0.05 e or more.", "A Bader charge is not an oxidation state: in a salt it's usually smaller, and in an alloy it also counts how the atoms share the space.", "Our own script averages the atoms' charges, and gives any maximum of the density on a bond between two like atoms of a non-metal or metalloid to those atoms.", "Electrons between the atoms, as in an electride, count as an atom's unless the density has a maximum there."], "structure": {"cell": {"a": 9.271, "b": 3.885, "c": 7.974, "beta": 125.04}, "sites": [["Ag", "2a", 0, 0, 0], ["S", "4i", 0.3974, 0, 0.522], ["S", "4i", 0.4642, 0, 0.1717]], "relaxed_in": "r²SCAN+rVV10", "starting_structure": "a calculated one from the Alexandria database"}, "values": {"mean_charges_e": {"Ag": 0.52, "S": -0.13}, "charges_of_unlike_sites_e": {"S1": 0.01, "S2": -0.28}, "mean_basin_volumes_Å3": {"Ag": 20.8, "S": 24.2}}, "ground_state": {"method": "r²SCAN+rVV10", "program": "our DFT code", "energy_above_hull_meV_per_atom": 110, "magnetic_order": "none"}, "run_times": {"this_property": ["Our DFT code, r²SCAN+rVV10 single point with Bader charges (5 atoms, 800 k-points): 7 s on 16 vCPUs (Intel Xeon)."]}}